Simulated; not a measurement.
{"formula": "B4C", "space_group": "R-3m", "property": "sound speeds, the Debye temperature, and rough estimates of the thermal conductivity", "method": {"name": "Christoffel's equation for sound, starting from the crystal as relaxed in RPBE", "program": "dft", "run_in": "RPBE", "by_quantity": ["Debye temperature, longitudinal speed of sound, transverse speed of sound: RPBE, from the elastic constants"], "in_general": "The elastic constants, from strained cells in the ground state's own method, give the speeds and the Debye temperature. Cahill's model gives the conductivity of a glass, and Slack's formula a rough one for the crystal, with no scattering calculated and the anharmonicity guessed from Poisson's ratio. In our test on 51 measured crystals, with r²SCAN's elastic constants, Slack's was typically off by a factor of 2.6, either way. The ground state's own program gives the stresses. Our own scripts fit the elastic constants to them, and apply the published formulas.", "caveats": ["This is the ideal B₁₂(CCC) structure that was first published. Real boron carbide has mostly B₁₁C icosahedra and C–B–C chains, and a model of that is calculated apart."]}, "values": {"longitudinal_sound_speed_of_a_polycrystal_in_km/s": 13.62, "shear_sound_speed_of_a_polycrystal_in_km/s": 8.47, "Debye_mean_of_the_sound_speeds_in_km/s": 9.31, "highest_sound_speed_in_any_direction_in_km/s": 14.5, "lowest_sound_speed_in_any_direction_in_km/s": 7.55, "acoustic_impedance_of_a_polycrystal_in_MRayl": 33.1, "Debye_temperature_from_the_elastic_constants_in_K": 1412, "least_lattice_thermal_conductivity_at_300_K_by_Cahill's_model_in_W/(m_K)": 1.86, "lattice_thermal_conductivity_at_300_K_by_Slack's_formula_in_W/(m_K)": 73.7}, "structure": {"cell": {"a": 5.676, "c": 12.182}, "sites": [["B", "18h", 0.108, 0.892, 0.3861], ["B", "18h", 0.166, 0.834, 0.1405], ["C", "3a", 0, 0, 0], ["C", "6c", 0, 0, 0.1099]], "relaxed_in": "RPBE", "starting_structure": "a calculated one from the Materials Project"}, "notes_on_the_results": {"notes": ["Sound, from the elastic constants by the DFT code's RPBE: in a polycrystal 13.62 km/s lengthwise and 8.47 in shear, from a bulk modulus of 218 GPa, a shear modulus of 174 GPa and a density of 2.43 g/cm³. Its acoustic impedance is 33.1 MRayl.", "The three waves' speeds in km/s are 14.12, 8.95 and 7.55 along a; 14.50, 7.68 and 7.68 along c. Over all directions they range from 7.55 to 14.50.", "Debye temperature: 1412 K, from a mean speed of 9.31 km/s, which is over the single crystal's directions and weights the slowest waves most.", "Cahill's model gives 1.86 W/(m K) at 300 K for the conductivity that its lattice would have as a glass, which is roughly the least that it could have.", "Slack's formula gives 74 W/(m K) at 300 K, for 15 atoms in the primitive cell and a Grüneisen parameter of 1.23, which is only guessed from Poisson's ratio, 0.18. No scattering of phonons was calculated."]}, "run_times": {"this_calculation": ["RPBE relaxation in a fixed cell for the elastic constants, 4 runs (15 atoms, 175 k-points, 5 steps): 5 to 19 s each on 16 vCPUs (Intel Xeon), summing to 42 s.", "RPBE relaxation in a fixed cell for the elastic constants (15 atoms, 175 k-points, 1 step): 5 s on 4 vCPUs (Intel Xeon).", "Together these used 12 vCPU-minutes."]}}